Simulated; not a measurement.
{"formula": "Pt9GaSn2", "space_group": "P4/mmm", "property": "electric field gradients and quadrupole couplings", "method": {"name": "r²SCAN", "program": "dft", "known_error": "These runs use's own PAW data, which differ from the ground state's."}, "notes": ["The gradients are for atoms at rest. Vzz is the tensor's principal value of largest size. A coupling is the size of eQVzz/h, for the isotope's tabulated quadrupole moment Q (Stone, IAEA, INDC(NDS)-0833, 2021). A site's number counts its element's sites in the structure's order.", "Spin–orbit coupling is left out, which can move the gradients at and beside Pt and Sn. In our tests it moved some heavy elements' by next to nothing, and Bi's in Bi₂Se₃ by over half."], "caution": "Some of these results are doubtful; see the notes after them.", "structure": {"cell": {"a": 3.989, "c": 11.946}, "sites": [["Pt", "1a", 0, 0, 0], ["Pt", "2e", 0, 0.5, 0.5], ["Pt", "2g", 0, 0, 0.3306], ["Pt", "4i", 0, 0.5, 0.1591], ["Ga", "1c", 0.5, 0.5, 0], ["Sn", "2h", 0.5, 0.5, 0.3281]], "relaxed_in": "r²SCAN", "starting_structure": "a calculated one from the Alexandria database"}, "values": {"sites": {"Pt1": {"Vzz_1e21_V_per_m2": -12.9, "asymmetry": 0.0, "Vzz_axis": "along c"}, "Pt2": {"Vzz_1e21_V_per_m2": -16.2, "asymmetry": 0.05, "Vzz_axis": "at right angles to c"}, "Pt3": {"Vzz_1e21_V_per_m2": -16.1, "asymmetry": 0.0, "Vzz_axis": "along c"}, "Pt4": {"Vzz_1e21_V_per_m2": -14.3, "asymmetry": 0.02, "Vzz_axis": "at right angles to c"}, "Ga": {"Vzz_1e21_V_per_m2": -0.85, "asymmetry": 0.0, "isotope": "69Ga", "quadrupole_coupling_size_MHz": 3.5, "highest_NQR_line_MHz": 1.75}, "Sn": {"Vzz_1e21_V_per_m2": 1.14, "asymmetry": 0.0}}}, "ground_state": {"method": "r²SCAN", "program": "dft", "energy_above_hull_meV_per_atom": 0, "magnetic_order": "none"}, "notes_on_the_results": {"notes": ["By Löwdin's projections in the DFT code, Pt2's d orbitals hold 9.06 electrons, and dxy + dx²−y² − (dxz + dyz)/2 − dz² is +0.02, with z along the axis of Vzz; Pt3's d orbitals hold 9.07 electrons, and dxy + dx²−y² − (dxz + dyz)/2 − dz² is +0.02, with z along the axis of Vzz; Pt4's d orbitals hold 9.02 electrons, and dxy + dx²−y² − (dxz + dyz)/2 − dz² is +0.04, with z along the axis of Vzz. These counts move charge from anions to cations, so they compare only between sites with like neighbours, and to about 0.03 electron. A positive imbalance makes Vzz more positive, but uneven p orbitals, which aren't counted, often outweigh it.", "The gradient at Pt1, Pt2, Pt3 and Pt4 is what is left of large parts that cancel.", "At Ga and Sn, a coarser mesh of k-points may change the gradient by up to a quarter, or by 0.04 × 10²¹ V/m² where it is small.", "We haven't compared a gradient at Pt1, Pt2, Pt3 and Pt4 with measurement, so the known error doesn't cover it."]}, "run_times": {"this_property": ["r²SCAN single point with electric field gradients (12 atoms, 968 k-points): 87 s on 4 vCPUs (Intel Xeon).", "r²SCAN single point with electric field gradients on a coarser k-mesh as a check (12 atoms, 486 k-points): 40 s on 4 vCPUs (Intel Xeon).", "r²SCAN single point (12 atoms, 486 k-points): 36 s on 4 vCPUs (AMD EPYC).", "Together these used 11 vCPU-minutes."]}}